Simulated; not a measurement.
{"formula": "MoNi3Rh3", "space_group": "P6_3/m", "property": "magnetocrystalline anisotropy and orbital moments", "method": {"name": "r²SCAN with spin–orbit coupling, in the projected form, by second variation, summed by tetrahedra, without the spins' canting", "program": "dft", "known_error": "On 20 ferromagnetic metals in our tests, given their measured structures and orders, it had the measured easy direction for 16 and the anisotropy constant within a factor of two for 10, but another order can reverse its sign. r²SCAN has no unique form for spins that can tilt. On 60 random magnets with small cells, in the DFT code but with smearing, older PAW data and coarser k-meshes, the spin–orbit part in its multicollinear form, which we trust less, differed from the projected form's by a median of 21%, and had the other sign for 6."}, "notes": ["The anisotropy is for 0 K, and includes the dipolar energy. We haven't tested the orbital moments against measurements.", "The remaining notes are on the crystal's structure and ground state.", "r²SCAN can give a metal moments that are too large, or that the real one lacks, and can choose the wrong order."], "values": {"anisotropy_constant_MJ_per_m3": -0.31, "anisotropy_energy_meV_per_magnetic_atom": -0.058, "easy_plane_at_right_angles_to": "c", "direction_is_clear_of_the_k_point_error": true, "field_that_turns_it_out_of_the_plane_T": 2.3, "spin_magnetisation_T": 0.34, "orbital_moments_μB": {"spins along c": {"Mo": 0.005, "Ni": 0.052, "Rh": 0.011}, "spins along a": {"Mo": -0.002, "Ni": 0.053, "Rh": 0.01}}}, "structure": {"cell": {"a": 6.996, "c": 4.199}, "sites": [["Mo", "2c", "1/3", "2/3", 0.25], ["Ni", "6h", 0.0427, 0.2251, 0.25], ["Rh", "6h", 0.4556, 0.3673, 0.25]], "relaxed_in": "r²SCAN", "starting_structure": "a calculated one from the Alexandria database"}, "ground_state": {"method": "r²SCAN", "program": "dft", "energy_above_hull_meV_per_atom": 71, "magnetic_order": "ferromagnetic"}, "notes_on_the_results": {"notes": ["Spin–orbit coupling is added to the collinear state by second variation. In r²SCAN the spin moments within atomic spheres are Mo −0.15, Ni 0.76, Rh 0.24 μB.", "The spins lie in the plane at right angles to c. Along c they cost 0.058 meV per magnetic atom more, so K = −0.311 MJ/m³, to within about 0.068 from the k-points and how they are summed.", "In meV per magnetic atom, the energy along a less that along c is made of −0.0351 from spin–orbit coupling in second variation with smearing, −0.0252 from removing the smearing and +0.0027 from the dipolar fields between the atoms (without a sample's shape). Half the change in each element's spin–orbit energy is Mo −0.0119, Ni +0.0579, Rh −0.0796. That splits what two elements cause together equally between them, and would add up to the first part if second order were exact. The shares leave out what removing the smearing adds, so they are at best a rough guide to which element causes the anisotropy.", "Orbital moments are means over a site's atoms, projected on orthogonalised (Löwdin) atomic orbitals, in second variation, and positive where parallel to the atom's spin.", "As a magnet it has no easy axis, and so no magnetic hardness.", "The dipolar part is summed over the spin density of the run without spin–orbit coupling. It leaves out each atom's field on itself, taking an atom to be all the points that lie nearest to it.", "In its projected form, r²SCAN sees the spin density only along the direction that is being tested, so a tilt of the spins away from that direction has no exchange field. Symmetry lets the spins cant when they lie along some of these directions. The projected form leaves out the energy of that canting, which can exceed the whole anisotropy, and reverse its sign.", "The finest k-mesh has 6,561 points. The directions' energies are summed on it by tetrahedra, which have no smearing but converge more slowly with the k-mesh. The density, the spin and orbital moments and the elements' shares have a Gaussian smearing of 0.1 eV. The PAW data and the cutoff, of 528 eV, are the defaults of the DFT code."]}, "run_times": {"this_property": ["r²SCAN single point (14 atoms, 243 k-points, spin-polarised): 27 s on 4 vCPUs (Intel Xeon).", "NumPy and SciPy, dipolar sum over the spin density: 7 s on 4 vCPUs (Intel Xeon).", "r²SCAN single point with force-theorem magnetic anisotropy, continued from the converged state, 2 runs (14 atoms, 243 k-points, spin-polarised): 5.2 min (1,944-point k-mesh for the non-self-consistent bands) and 13 min (6,561-point k-mesh for the non-self-consistent bands) on 4 vCPUs (Intel Xeon).", "Together these used 73 vCPU-minutes."]}}